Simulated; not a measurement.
{"material": "amorphous Ge₂₃Sb₂₀S₃₈Te₁₉", "family": "infrared chalcogenide glasses", "design": {"base": "S", "second": "Te", "second_percent": 19, "third": "Sb", "third_percent": 20, "fourth": "Ge", "fourth_percent": 23}, "nominal_atomic_percent": {"Ge": 23.0, "S": 38.0, "Sb": 20.0, "Te": 19.0}, "method": "One cell of this glass, which learned potentials quenched from the melt and DFT then relaxed. One cell's values scatter about the glass's. The melts were cooled under a load, which was chosen to bring six trial glasses near their measured densities. So fast a quench leaves more disorder than a real glass has, and the composition may really crystallise or unmix. VASP then calculated the cells in r²SCAN+rVV10 at one k-point, without spin. A cell counts as relaxed if no force is over 0.15 eV/Å. A learned potential proposes how the ions follow a strain or a field, and directions in which it slides are pinned. That can leave one cell's modulus a fifth too high. The moduli are Voigt's averages, an upper bound. Neighbours are counted within 0.4 Å of the sum of their covalent radii but not across four-membered rings, and their means are over the atoms. The mean bond length averages each kind of bond's median. The formation energy is from the elements' crystals and molecules, whose runs had their own cutoff and k-meshes, with no correction. The electrons' responses are plain r²SCAN's. The spectrum is of independent electrons on a finer mesh, with the empty bands raised by HSE06's shift. Tauc's line is fitted where α is 100,000 to 400,000 per cm. The index is at 1550 nm, from that spectrum alone. The index leaves out the defects' absorption, below the Tauc gap or under 0.25 eV in r²SCAN. A nearly gapless cell's index can be a fifth from the others'.", "check_against_measurements": {"summary": "Against measurements on chalcogenide films and glasses, this method's mean error, and its root-mean-square error in a change, were: density 3% low and 4% (32 cases, and 1 with no value); Young's modulus 14% low and 20% (32 cases); index 7% high and 11% (18 cases); dielectric constant κ 4% high and 24% (8 cases, and 2 with no value); Tauc gap 22% low and 29% (27 cases). Over amorphous materials of all sorts, they were 1% high and 2% for 50 bond lengths, and 1% high and 13% for 53 coordination numbers. Between like materials the Tauc gap did no better than predicting no change. There were too few cases to judge dielectric constant κ. No formation energy or thermal conductivity was compared.", "properties": {"density": {"bar": "met", "least_change_taken_as_resolved": "10%"}, "Young's modulus": {"bar": "missed, with an error in a change of 20%, against a bar of 13% and 44% for predicting no change", "least_change_taken_as_resolved": "22%"}, "refractive index": {"bar": "missed, with an error in a change of 11%, against a bar of 3.5% and 22% for predicting no change", "least_change_taken_as_resolved": "13%"}, "mean bond length": {"bar": "missed, with an error in a change of 2.7% among films, against a bar of 2% and 22% for predicting no change", "least_change_taken_as_resolved": "4%"}, "mean coordination number": {"bar": "missed, with an error in a change of 13% (15% among films), against a bar of 10% and 69% for predicting no change", "least_change_taken_as_resolved": "17%"}}, "failed": {"Tauc gap, between like materials": "an error in a change of 29%, against a bar of 9% and 24% for predicting no change"}}, "atoms_in_the_cell": {"Ge": 23, "S": 38, "Sb": 20, "Te": 19}, "density_g_per_cm3": 4.34, "youngs_modulus_gpa": 22.184, "mean_coordination": 2.66, "mean_bond_length_angstrom": 2.509, "formation_energy_ev_per_atom": -0.134, "static_dielectric_constant": 22.164, "refractive_index": 3.316, "tauc_gap_ev": 0.919, "bulk_modulus_gpa": 14.264, "shear_modulus_gpa": 8.939, "electronic_dielectric_constant": 9.743, "hse06_gap_between_levels_at_gamma_ev": 1.139, "failures": [], "structure_from_the_learned_potential": {"cubic_cell_side_angstrom": 14.356, "positions_angstrom": {"Ge": [[9.087, 2.446, 12.994], [8.19, 11.253, 4.357], [0.245, 6.312, 14.167], [12.571, 3.163, 12.875], [5.225, 2.763, 2.938], [2.581, 11.54, 8.072], [1.554, 4.143, 6.518], [9.036, 13.228, 11.471], [9.279, 11.826, 7.458], [6.406, 6.851, 2.41], [9.905, 14.121, 7.957], [5.61, 5.478, 8.473], [10.034, 12.745, 1.077], [7.429, 9.952, 1.081], [10.579, 10.311, 8.864], [0.843, 8.112, 2.487], [3.174, 2.554, 4.222], [14.061, 6.615, 5.334], [7.162, 10.193, 11.895], [5.711, 8.736, 3.985], [0.873, 2.91, 3.306], [10.617, 9.819, 11.296], [12.816, 0.876, 1.597]], "S": [[2.554, 2.49, 0.444], [3.504, 4.343, 5.489], [6.767, 7.919, 0.432], [7.601, 11.813, 10.372], [7.217, 11.403, 13.765], [10.512, 11.264, 5.633], [3.949, 12.599, 13.42], [5.483, 4.102, 11.615], [11.813, 0.248, 6.901], [1.075, 6.26, 7.039], [11.59, 5.205, 12.935], [3.242, 0.653, 5.394], [6.033, 6.452, 6.512], [14.307, 3.053, 5.426], [5.618, 0.942, 1.709], [13.58, 8.809, 5.335], [5.572, 3.277, 8.096], [0.763, 5.977, 3.511], [8.305, 3.734, 0.297], [9.009, 3.517, 11.024], [7.743, 8.869, 5.027], [7.191, 11.923, 6.751], [0.407, 0.588, 3.026], [1.787, 3.008, 8.42], [10.289, 0.154, 10.127], [8.825, 13.923, 4.135], [12.106, 13.0, 2.077], [7.424, 6.277, 9.519], [8.298, 1.226, 7.477], [11.052, 1.566, 13.535], [12.618, 11.233, 8.601], [12.319, 8.397, 11.473], [4.172, 11.907, 9.611], [3.672, 6.163, 9.339], [3.422, 11.363, 5.993], [8.803, 8.668, 11.938], [12.031, 5.758, 5.66], [2.112, 7.24, 0.641]], "Sb": [[3.22, 10.377, 14.343], [9.822, 5.766, 0.694], [6.445, 8.842, 7.265], [8.734, 1.435, 2.429], [7.562, 5.412, 11.799], [6.165, 2.145, 10.267], [11.207, 8.081, 5.258], [11.2, 6.299, 10.721], [11.989, 4.923, 2.362], [4.094, 8.583, 9.352], [12.74, 12.386, 6.406], [6.987, 0.217, 5.649], [13.699, 5.132, 9.736], [2.497, 12.79, 11.418], [3.856, 8.892, 5.952], [4.808, 2.229, 13.926], [3.171, 1.058, 7.846], [14.062, 3.754, 0.726], [2.152, 14.332, 1.23], [13.864, 11.51, 0.105]], "Te": [[5.62, 11.01, 2.659], [0.968, 13.58, 8.245], [0.222, 14.145, 13.516], [4.736, 4.972, 1.568], [10.262, 7.944, 7.926], [9.829, 10.183, 2.026], [1.411, 9.351, 8.827], [8.724, 6.108, 3.288], [4.968, 8.737, 12.057], [7.508, 0.389, 13.036], [1.157, 10.157, 12.423], [3.585, 1.311, 11.266], [7.334, 2.963, 4.475], [12.87, 7.937, 0.9], [11.028, 11.993, 12.795], [1.064, 6.165, 11.689], [1.484, 11.424, 2.165], [11.23, 2.348, 3.521], [13.092, 2.507, 10.469]]}}, "structure_relaxed_by_dft": {"cubic_cell_side_angstrom": 14.365, "positions_angstrom": {"Ge": [[8.665, 2.371, 13.032], [8.388, 11.336, 4.348], [0.083, 5.766, 13.643], [12.057, 2.996, 12.561], [5.114, 2.899, 3.17], [2.775, 11.733, 8.298], [1.435, 4.363, 6.645], [9.009, 13.042, 11.77], [9.422, 11.826, 7.424], [6.528, 6.886, 2.54], [9.906, 14.107, 8.09], [5.617, 5.523, 8.409], [10.277, 12.545, 0.787], [7.577, 9.935, 1.074], [10.614, 10.25, 8.872], [1.274, 7.789, 1.612], [2.988, 2.751, 4.361], [14.311, 6.945, 5.058], [7.273, 10.06, 11.927], [5.835, 8.83, 4.043], [0.673, 3.142, 3.366], [10.748, 9.692, 11.307], [12.77, 0.695, 1.66]], "S": [[2.471, 2.571, 0.849], [3.411, 4.52, 5.663], [6.837, 7.896, 0.525], [7.739, 11.543, 10.353], [7.253, 11.351, 13.758], [10.728, 11.431, 5.593], [4.005, 12.684, 13.69], [5.161, 4.169, 11.656], [11.846, 0.311, 7.093], [0.908, 6.514, 7.038], [11.192, 5.076, 12.662], [3.112, 0.83, 5.569], [6.169, 6.493, 6.463], [14.209, 3.263, 5.566], [5.536, 1.124, 1.879], [13.794, 9.132, 5.075], [5.559, 3.335, 8.136], [1.303, 6.268, 3.474], [8.17, 3.803, 0.341], [8.55, 3.423, 11.027], [7.923, 8.875, 5.013], [7.337, 11.889, 6.616], [0.282, 0.667, 3.16], [1.73, 3.224, 8.569], [10.094, 0.07, 10.259], [8.819, 14.005, 4.188], [12.124, 12.814, 2.197], [7.364, 6.325, 9.562], [8.28, 1.185, 7.56], [10.631, 1.422, 13.419], [12.655, 11.269, 8.716], [12.345, 8.124, 11.232], [4.327, 12.167, 9.847], [3.686, 6.307, 9.216], [3.682, 11.562, 6.231], [8.967, 8.592, 12.154], [12.243, 6.073, 5.033], [2.122, 6.273, 0.018]], "Sb": [[3.306, 10.476, 0.323], [9.865, 5.731, 0.662], [6.708, 8.834, 7.243], [8.706, 1.517, 2.464], [7.275, 5.429, 11.848], [5.903, 2.122, 10.459], [11.417, 8.408, 4.983], [10.961, 6.25, 10.413], [12.224, 4.679, 2.026], [4.308, 8.667, 9.421], [12.878, 12.506, 6.577], [6.972, 0.252, 5.7], [13.287, 4.907, 9.316], [2.552, 12.849, 11.677], [4.025, 9.077, 6.06], [4.735, 2.423, 14.143], [3.134, 1.285, 7.977], [13.847, 3.244, 0.1], [2.101, 0.119, 1.455], [13.949, 11.323, 0.441]], "Te": [[5.872, 11.114, 2.716], [1.015, 13.655, 8.48], [0.185, 14.008, 13.722], [4.713, 5.146, 1.81], [10.489, 7.947, 7.677], [10.01, 10.073, 1.905], [1.649, 9.494, 9.035], [8.849, 6.065, 3.346], [5.047, 8.646, 12.139], [6.896, 0.508, 13.028], [1.264, 10.057, 12.768], [3.23, 1.427, 11.635], [7.367, 3.005, 4.532], [13.046, 7.625, 0.551], [11.607, 11.788, 12.624], [0.804, 5.865, 11.149], [1.658, 11.438, 2.467], [11.216, 2.372, 3.533], [12.58, 2.349, 10.142]]}}, "run_times": ["melt and quench on a learned NEP in LAMMPS, and an anneal on PET-MAD-S 1.6, 6 runs (100 atoms): 1,411 to 1,464 s each on 4 vCPUs (AMD EPYC).", "r²SCAN+rVV10 relaxation in VASP, 6 runs (100 atoms): 407 to 2,114 s each on 16 vCPUs (AMD EPYC, Intel Xeon).", "r²SCAN response to a field in VASP, 4 runs (100 atoms): 1,486 to 2,414 s each on 16 vCPUs (AMD EPYC, Intel Xeon).", "r²SCAN+rVV10 force constants in VASP, 4 runs (100 atoms): 407 to 925 s each on 16 vCPUs (AMD EPYC, Intel Xeon).", "r²SCAN+rVV10 elastic constants in VASP, 6 runs (100 atoms): 751 to 1,863 s each on 16 vCPUs (AMD EPYC, Intel Xeon).", "HSE06 levels in VASP, 4 runs (100 atoms): 161 to 401 s each on 16 vCPUs (AMD EPYC, Intel Xeon).", "r²SCAN optical spectrum in VASP, 4 runs (100 atoms): 466 to 956 s each on 16 vCPUs (AMD EPYC, Intel Xeon)."]}